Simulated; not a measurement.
{"formula": "Rb3NiO2", "space_group": "P4_12_12", "property": "relaxed structure and formation energy", "method": {"name": "r²SCAN", "program": "dft", "known_error": "On oxides and halides in our tests, it missed measured formation enthalpies by 0.07 eV per atom and volumes by 1% on average. Its competing phases and elements may have used any of our builds. Put on one zero, their energies agreed within 0.13 meV per atom in nine of ten, but about one magnetic run in fifty ended in another state."}, "notes": ["A learned potential took the relaxation's first steps, and DFT finished it. No distortion of lower symmetry was looked for, except any that an order of spins or orbitals brings, so the crystal may be unstable against one.", "The hull is built from a list of measured and predicted phases of these elements, in the same method. Most of those were relaxed by a learned potential and then loosely by DFT, which in a few left the potential's cell as it was.", "In our tests the cohesive energies of 22 transition metals missed by 0.4 eV per atom on average, and a compound carries its elements' errors in proportion.", "A label such as Rb1 counts that element's sites, in the structure's order.", "The formation energy is relative to bcc Rb, ferromagnetic fcc Ni and O₂ molecules.", "r²SCAN can choose the wrong magnetic order, or give one to a crystal that really has none."], "caution": "Some of these results are doubtful; see the notes after them.", "values": {"formation_energy_eV_per_atom": -1.112, "energy_above_hull_meV_per_atom": 0, "cohesive_energy_eV_per_atom": 3.21, "band_gap_eV": 0.75, "gap_is_direct": false, "least_direct_gap_eV": 0.84, "density_g_per_cm3": 4.02, "volume_Å3_per_atom": 23.87, "magnetic_order": "ferromagnetic", "kind_of_order_is_decided_in_this_method": false, "net_moment_μB_per_formula_unit": 1.0, "dimensions_of_bonding": 3, "is_polar": false, "nearest_neighbours_Å": {"Ni–O": 1.76, "Rb–O": 2.71}, "neighbours": {"Rb1": "2 O at 2.71 Å (168° apart) [2 more O at 3.78 Å]", "Rb2": "4 O at 2.88 to 2.94 Å [RbO₄ tetrahedron, angles 103 to 119°]", "Ni": "2 O at 1.76 Å (179° apart)", "O": "1 Ni at 1.76 Å and 5 Rb at 2.71 to 2.94 Å [ONiRb₅ octahedron, angles 77 to 105°]"}, "shortest_distances_of_other_pairs_Å": {"Rb–Ni": 3.52, "Rb–Rb": 3.52}, "lowest_mixture_of_other_formulas": [{"formula": "Rb2NiO2", "space_group": "I4/mmm", "share_of_atoms": 0.714, "formation_energy_eV_per_atom": -1.299, "structure_is_from": "the Materials Project"}, {"formula": "Rb9O2", "space_group": "P2_1/m", "share_of_atoms": 0.262, "formation_energy_eV_per_atom": -0.607, "structure_is_from": "the Materials Project"}, {"formula": "Ni", "share_of_atoms": 0.024}], "energy_above_that_mixture_meV_per_atom": -26}, "structure": {"cell": {"a": 6.282, "c": 14.517}, "sites": [["Rb", "4a", 0.0361, 0.0361, 0], ["Rb", "8b", 0.0164, 0.4834, 0.6249], ["Ni", "4a", 0.5027, 0.5027, 0], ["O", "8b", 0.1928, 0.2015, 0.2412]], "relaxed_in": "r²SCAN", "before_relaxation": {"source": "a calculated one from the Materials Project", "space_group": "P4_12_12", "cell": {"a": 6.339, "c": 14.901}, "sites": [["Rb", "4a", 0.0432, 0.0432, 0], ["Rb", "8b", 0.0185, 0.4795, 0.6242], ["Ni", "4a", 0.5037, 0.5037, 0], ["O", "8b", 0.1947, 0.2052, 0.2404]]}}, "notes_on_the_results": {"notes": ["Another state ties with parallel spins, which are shown by convention.", "The lowest orders that were compared lie within 1 meV per magnetic atom of each other, so in this method the crystal would order only below about 10 K, if at all, unless other pairs of spins couple more strongly.", "Another structure of this formula, one built by analogy with a form of Rb₃CoO₂, in space group Pnma, lies 2 meV per atom below the crystal, which counts as a tie, and has nearly the same volume.", "The magnetic order is undecided, since the lowest states are too close to rank with confidence.", "The gap depends on the order: in r²SCAN and on the same k-points, another state, with opposed spins and no net moment, has a gap that is 0.12 eV wider.", "The band gap is indirect, from Γ to M. Both edges of the gap belong to the minority spin. The least direct gap within one spin lies at M.", "Without a U, the gap in r²SCAN of a compound with moments on an open d shell can be several times too narrow."]}, "run_times": {"relaxation_and_ground_state": ["r²SCAN single point, 4 runs (24 atoms): from 19 s (32 k-points, light settings) to 38 s (36 k-points, spin-polarised, light settings) on 4 vCPUs (AMD EPYC), summing to 2.0 min.", "r²SCAN single point, 15 runs (spin-polarised): from 14 s (24 atoms, 32 k-points, light settings) to 3.3 min (48 atoms, 54 k-points) on 16 vCPUs, summing to 12 min.", "r²SCAN relaxation (24 atoms, 32 k-points, spin-polarised, 6 steps): 23 s on 16 vCPUs (AMD EPYC).", "r²SCAN single point with band energies, 2 runs (24 atoms, 108 k-points, spin-polarised): 41 s (bands at 20 k-points) and 61 s (bands at 46 k-points) on 16 vCPUs (AMD EPYC).", "Together these used 3.9 vCPU-hours."]}}